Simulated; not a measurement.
{"formula": "Sc6GeS5", "space_group": "C2/m", "property": "Bader charges", "method": {"name": "r²SCAN, with Bader's analysis of the density", "program": "our DFT code", "known_error": "In our tests on over 100 crystals, our DFT code's and VASP's mean charges of an element differed by 0.01 e in the median, and by about 0.3 e at most, in perchlorates, where our DFT code's match a calculation with all the electrons."}, "notes": ["A Bader charge is not an oxidation state: in a salt it's usually smaller, and in an alloy it also counts how the atoms share the space.", "Our own script averages the atoms' charges, and gives any maximum of the density on a bond between two like atoms of a non-metal or metalloid to those atoms.", "Electrons between the atoms, as in an electride, count as an atom's unless the density has a maximum there."], "values": {"mean_charges_e": {"Sc": 1.64, "Ge": -1.94, "S": -1.58}, "mean_basin_volumes_Å3": {"Sc": 10.9, "Ge": 28.3, "S": 25.1}}, "structure": {"cell": {"a": 6.452, "b": 11.171, "c": 6.451, "beta": 109.49}, "sites": [["Sc", "4i", 0.25, 0, 0.7514], ["Sc", "8j", 0.2507, 0.3341, 0.7507], ["Ge", "2a", 0, 0, 0], ["S", "2d", 0, 0.5, 0.5], ["S", "4g", 0, 0.3332, 0], ["S", "4h", 0, 0.1674, 0.5]], "relaxed_in": "r²SCAN", "starting_structure": "a calculated one from the Alexandria database"}, "ground_state": {"method": "r²SCAN", "program": "our DFT code", "energy_above_hull_meV_per_atom": 7, "magnetic_order": "none"}, "run_times": {"this_property": ["Our DFT code, r²SCAN single point with Bader charges (12 atoms, 8×8×8 k-mesh): 17 s on 16 vCPUs (AMD EPYC)."]}}